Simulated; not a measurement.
{"what": "The passage of one Pb atom through graphene with a 21.8° tilt boundary of pentagons and heptagons.", "series": ["Metals through graphene with a 21.8° tilt boundary of pentagons and heptagons (the metal changes)", "Pb through openings in graphene (the opening changes)"], "method": "Plane-wave PAW DFT in our DFT code, with a smooth cutoff about 390 eV, Gaussian smearing of 0.05 eV, a dipole correction and a search for lower electronic states at each minimum and top. Structures, and every value that names no other method, are from r²SCAN+rVV10 on a shifted 2×2 k-mesh, at its own lattice constant. The values of HSE06+rVV10, rev-vdW-DF2, RPBE are single points at those structures, and not their own minima or saddles. HSE06's rVV10 has our DFT code's own fitted damping. RPBE has no dispersion. Each value under energies includes the change that r²SCAN+rVV10 gave on a shifted 4×4 k-mesh. The periodic cell is neutral, with one guest, and the sheet free-standing, with no substrate, metal film or field. Energies are static, with no zero-point or thermal terms, and with collinear spin and no spin–orbit coupling.", "search": "The learned potential PET-MAD-S 1.6 proposed the structures: it dropped the atom on up to ten spots of each face (or of one, where they're alike) and put it at 16 random places in the sheet, all within 2.3 Å of the defect's middle, and relaxed 9 ways through, of which 1 had its minima relaxed in DFT. The minima and tops given here were then relaxed in r²SCAN+rVV10, with every atom free and the cell fixed, the tops by a climbing elastic band. The atom was also dropped into the widest channel in r²SCAN+rVV10 itself. The path is the lowest over all those hops, which may be joined through copies by symmetry. Hops that looked far lower than the highest weren't climbed. No path was tried on which the atom stays behind in place of one of the sheet's, so a lower route may exist. The landings and the path were chosen on the coarser k-mesh. In choosing the deepest minimum, two more within 0.15 eV of the lowest were also compared on the finer one.", "lab_check": "The barriers are unchecked, as we found no measured one for a metal's passage through a known opening. Against related measurements, mostly on supported sheets or bulk crystals, r²SCAN+rVV10 missed two of our marks. Taking a top under the free atom's energy plus 0.3 eV as passable, it gave 4 of 5 reported outcomes (3 of them inferred with DFT's help), but not the only one that was blocked, Au at bilayer silica. For K on graphene it gave a binding 46% (0.46 eV) stronger, and a height just over 7% lower, than those on graphite, against marks of 25% and 7%. It met our marks on 6 bond lengths in graphene's holes (1.2% off on average; 4 are EXAFS fits of N-doped carbon powders) and on adatoms' sites and magnetism (5 of 6 right, but not Co's site).", "known_errors": "The search can miss a lower path or minimum. A second one, with other random starts and twice the effort, moved 5 of 58 random cases' barriers by over 0.1 eV: one down by 0.4 eV (53%), and four up by 8 to 14%. Another learned potential led DFT to a barrier over 0.1 eV lower in 2 of 27 (by 4 to 5%), and to such a deeper minimum in 1 of 28 (by 7% of its binding). Cells about twice as large moved 10 barriers by 0.05 eV on average (1.5% of their mean, but 45% of the smallest), and their binding energies by up to 7%, though the cases that depend most on the k-mesh weren't among them. In 4 cases VASP, on the same structures, differed by up to 0.02 eV in the barrier (at most 8%) and up to 0.13 eV in the binding energy (29% of that one).", "definitions": "A minimum counts if the guest has pulled none of the sheet's atoms from its place and lies within 3.1 Å of the defect's axis, or else only where no other was found. A landing is the lowest such one that an atom dropped from that side relaxed into, which can lie within the sheet, or at which the proposed paths stopped at over 0.5 Å from the middle on that side, if the way from there has the same top. A barrier is the path's top over that landing, so it leaves out the energy to get away again afterwards. The binding energy is the free atom's and the empty sheet's, less that of the deepest minimum that counts, which needn't lie on the path. A height is over the sheet's middle plane, as that lies about the atom. The solid metal is fcc Pb.", "empty_sheet": {"cell": "C96", "unstrained_lattice_constant_A": 2.455, "faces_are_alike": true, "widest_straight_channel_radius_to_the_nuclei_A": 1.54, "buckling_A": 0.11, "cell_moment_muB": {"r²SCAN+rVV10": 0.0, "HSE06+rVV10": 0.0, "rev-vdW-DF2": 0.0, "RPBE": 0.0}, "work_function_of_the_upper_face_eV": 4.41, "about": "The cell holds two opposed boundaries, 9.7 Å apart, and its sides were relaxed before the guest came."}, "free_atom_moment_muB": {"r²SCAN+rVV10": 2.0, "HSE06+rVV10": 2.0, "rev-vdW-DF2": 2.0, "RPBE": 2.0}, "outcome": "In r²SCAN+rVV10 the cell's moment is 2 μB at the upper landing and 0 at the top, so the barrier assumes that the spin changes freely on the way.", "energies": {"barrier_from_above_eV": {"r²SCAN+rVV10": 9.79, "HSE06+rVV10": 10.18, "rev-vdW-DF2": 9.37, "RPBE": 9.14}, "binding_energy_eV": {"r²SCAN+rVV10": 0.81, "HSE06+rVV10": 0.87, "rev-vdW-DF2": 0.89, "RPBE": 0.32}, "top_over_the_free_atom_eV": {"r²SCAN+rVV10": 8.99, "HSE06+rVV10": 9.32, "rev-vdW-DF2": 8.47, "RPBE": 8.82}, "deepest_minimum_over_the_solid_metal_eV": {"r²SCAN+rVV10": 2.3}, "top_over_the_solid_metal_eV": {"r²SCAN+rVV10": 12.09}, "deepest_minimum_over_an_adatom_on_the_perfect_sheet_eV": {"r²SCAN+rVV10": -0.33, "HSE06+rVV10": -0.41, "rev-vdW-DF2": -0.43, "RPBE": -0.35}, "top_over_an_adatom_on_the_perfect_sheet_eV": {"r²SCAN+rVV10": 9.46, "HSE06+rVV10": 9.78, "rev-vdW-DF2": 8.94, "RPBE": 8.79}}, "agreement": {"barrier_from_above": "The 4 functionals span 1.04 eV (11% of r²SCAN+rVV10's value), and agree on the sign.", "binding_energy": "The 4 functionals span 0.57 eV (70% of r²SCAN+rVV10's value), and agree on the sign.", "top_over_the_free_atom": "The 4 functionals span 0.85 eV (9% of r²SCAN+rVV10's value), and agree on the sign."}, "rates": {"about": "log₁₀ of the passages a second of an atom at the upper landing, by Arrhenius's law with an assumed, and not calculated, attempt frequency of 10¹³ per second. It leaves out getting away on the far side, and the atom's leaving by easier ways.", "at_100_C": {"r²SCAN+rVV10": -119.2, "HSE06+rVV10": -124.5, "rev-vdW-DF2": -113.6, "RPBE": -110.4, "spread_in_decades": 14.0}, "at_400_C": {"r²SCAN+rVV10": -60.3, "HSE06+rVV10": -63.2, "rev-vdW-DF2": -57.2, "RPBE": -55.4, "spread_in_decades": 7.8}}, "landing_from_above": {"height_A": 2.57, "nearest_neighbours_A": {"C": [2.6, 2.6]}, "guest_hirshfeld_moment_muB": 1.03, "guest_bader_charge_e": 0.48, "largest_move_of_a_sheet_atom_A": 0.26, "cell_moment_muB": {"r²SCAN+rVV10": 1.95, "HSE06+rVV10": 1.99, "rev-vdW-DF2": 1.64, "RPBE": 1.74}, "about_the_moments": "On the finer k-mesh r²SCAN+rVV10 gives the cell 1.47 μB, so these moments, and the splitting of any levels, come partly from the coarser one.", "work_function_of_the_upper_face_eV": 3.91}, "top_of_the_path": {"height_A": -0.79, "nearest_neighbours_A": {"C": [2.08, 2.14, 2.2, 2.21]}, "guest_hirshfeld_moment_muB": 0.0, "guest_bader_charge_e": 1.29, "sheet_bonds_opened": ["C–C from 1.44 to 2.87 Å", "C–C from 1.49 to 3.17 Å"], "largest_move_of_a_sheet_atom_A": 1.47, "cell_moment_muB": {"r²SCAN+rVV10": 0.0, "HSE06+rVV10": 0.0, "rev-vdW-DF2": 0.0, "RPBE": 0.0}, "work_function_of_the_upper_face_eV": 4.56, "energy_of_bending_the_sheet_alone_eV": 12.19}, "path": {"about": "From above to below, in r²SCAN+rVV10, without the finer mesh. Energies count from the landing from above, and the images' include the smearing's entropy.", "steps": [{"minimum_eV": 0.0, "height_A": 2.57, "nearest_neighbours_A": {"C": [2.6, 2.6]}}, {"hop": "climbed", "top_eV": 9.8, "images_height_A": [2.57, 2.56, 2.64, 2.57, 1.84, -0.79, -2.2, -2.46, -2.57], "images_eV": [0.0, 0.0, 0.2, 0.86, 7.1, 9.81, 2.11, 0.13, 0.0], "images_cell_moment_muB": [1.9, 1.9, 2.0, 2.0, 0.1, 0.0, 0.0, 1.0, 1.9]}, {"minimum_eV": 0.0, "height_A": -2.57, "nearest_neighbours_A": {"C": [2.6, 2.6]}}], "crosses_this_far_from_the_axis_A": 0.7}, "structures": {"about": "Cartesian positions in Å, from r²SCAN+rVV10, of the guest and of 24 of the sheet's atoms about its way.", "cell": [[13.051, 0.0, 0.0], [0.0, 19.346, 0.0], [0.0, 0.0, 14.0]], "empty": ["C -3.27 2.38 0.04", "C -2.78 1.10 0.05", "C -1.43 0.72 0.05", "C 0.95 1.38 0.04", "C -0.44 1.71 0.04", "C 1.84 2.52 0.03", "C -0.92 3.08 0.02", "C 3.74 -1.10 0.05", "C 3.26 2.38 0.04", "C 3.26 -2.38 0.04", "C -2.31 -3.41 0.02", "C 2.89 0.00 0.06", "C 1.50 0.00 0.05", "C 3.74 1.10 0.05", "C 1.84 -2.52 0.03", "C -0.44 -1.71 0.04", "C 0.95 -1.38 0.04", "C -0.92 -3.08 0.02", "C 0.00 -4.16 0.01", "C 1.38 -3.87 0.01", "C -1.43 -0.72 0.05", "C -3.64 0.00 0.06", "C -2.78 -1.10 0.05", "C -3.27 -2.38 0.04"], "landing_from_above": ["Pb -1.45 -0.01 2.80", "C -3.28 2.38 0.15", "C -2.80 1.11 0.27", "C -1.43 0.72 0.31", "C 0.95 1.39 0.11", "C -0.43 1.73 0.17", "C 1.84 2.52 0.06", "C -0.92 3.08 0.10", "C 3.74 -1.11 0.09", "C 3.26 2.38 0.06", "C 3.26 -2.38 0.05", "C -2.32 -3.41 0.08", "C 2.88 0.00 0.11", "C 1.50 0.00 0.12", "C 3.74 1.11 0.09", "C 1.84 -2.52 0.06", "C -0.43 -1.73 0.16", "C 0.95 -1.39 0.10", "C -0.92 -3.08 0.09", "C 0.00 -4.16 0.02", "C 1.38 -3.87 0.02", "C -1.43 -0.73 0.31", "C -3.64 0.00 0.24", "C -2.80 -1.11 0.27", "C -3.28 -2.38 0.14"], "top_of_the_path": ["Pb -0.08 -0.67 -0.74", "C -3.22 2.34 -0.69", "C -2.71 1.03 -0.75", "C -1.41 0.92 -1.27", "C 1.05 1.65 -1.40", "C -0.44 1.92 -1.34", "C 1.94 2.71 -1.13", "C -0.90 3.22 -1.01", "C 3.61 -1.10 -0.30", "C 3.33 2.43 -0.94", "C 3.16 -2.34 0.22", "C -2.41 -3.46 0.92", "C 2.89 0.05 -0.84", "C 1.63 0.37 -1.31", "C 3.80 1.13 -0.84", "C 1.78 -2.63 0.68", "C -0.54 -1.96 1.27", "C 0.86 -1.64 1.02", "C -1.02 -3.27 1.17", "C -0.04 -4.29 0.98", "C 1.36 -3.98 0.83", "C -1.44 -0.85 0.99", "C -3.49 -0.03 -0.14", "C -2.74 -1.08 0.53", "C -3.31 -2.36 0.68"]}, "run_times": ["relaxation with r²SCAN+rVV10 in our DFT code (2 atoms): 4 s on 8 vCPUs (AMD EPYC).", "starting structures, relaxed by the learned potential PET-MAD-S 1.6 (96 atoms): 95 s on 4 vCPUs (AMD EPYC).", "relaxation with r²SCAN+rVV10 in our DFT code (96 atoms): 37 s on 16 vCPUs (AMD EPYC).", "r²SCAN+rVV10 relaxations in our DFT code, with searches for lower electronic states, 7 runs (96 to 97 atoms): 43 to 941 s each on 16 vCPUs (AMD EPYC, Intel Xeon).", "a search for resting places and paths, by the learned potential PET-MAD-S 1.6 (97 atoms): 672 s on 8 vCPUs (Intel Xeon).", "r²SCAN+rVV10 climbing elastic band in our DFT code, with a search for lower electronic states at its top (97 atoms): 2,318 s on 16 vCPUs (AMD EPYC).", "single points in our DFT code, with searches for lower electronic states, by r²SCAN+rVV10, rev-vdW-DF2, RPBE, 6 runs (1 to 97 atoms): 116 to 1,540 s each on 16 vCPUs (AMD EPYC, AMD EPYC 9755, Intel Xeon).", "HSE06+rVV10 single point in our DFT code, started from r²SCAN+rVV10's, with searches for lower electronic states, 2 runs (97 atoms): 470 to 583 s each on 16 vCPUs (AMD EPYC).", "single points in our DFT code, with searches for lower electronic states, by r²SCAN+rVV10 (96 atoms): 275 s on 16 vCPUs (AMD EPYC).", "HSE06+rVV10 single point in our DFT code, started from r²SCAN+rVV10's, with searches for lower electronic states, 2 runs (1 to 96 atoms): 27 to 28 s each on one H200.", "r²SCAN+rVV10 relaxation of the solid metal in our DFT code (1 atoms): 6 s on 8 vCPUs (AMD EPYC)."]}